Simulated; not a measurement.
{"formula": "InCrS3", "space_group": "Cmc2_1", "property": "altermagnetism and spin splitting", "method": {"name": "r²SCAN+rVV10", "program": "dft", "known_error": "Its classing of a given order agreed with a second analysis for all 137 antiferromagnets in our tests, so it is as sure as the calculated order and structure."}, "notes": ["The remaining notes are on the crystal's structure and ground state.", "Without a U, the gap in r²SCAN+rVV10 of a compound with moments on an open d shell can be several times too narrow.", "r²SCAN+rVV10 can choose the wrong magnetic order, or give one to a crystal that really has none."], "structure": {"cell": {"a": 3.737, "b": 17.846, "c": 6.153}, "sites": [["In", "4a", 0, 0.1178, 0], ["Cr", "4a", 0, 0.3276, 0.0499], ["S", "4a", 0, 0.1069, 0.3892], ["S", "4a", 0, 0.2337, 0.7544], ["S", "4a", 0, 0.435, 0.2948]], "relaxed_in": "r²SCAN+rVV10", "starting_structure": "a calculated one from the Alexandria database"}, "values": {"is_altermagnet": false, "largest_spin_moment_within_a_sphere_μB": 2.79, "best_other_order_less_best_altermagnet_meV_per_magnetic_atom": -8.1}, "ground_state": {"method": "r²SCAN+rVV10", "program": "dft", "energy_above_hull_meV_per_atom": 69, "magnetic_order": "antiferromagnetic"}, "notes_on_the_results": {"notes": ["In the calculated order, spins are parallel out to 3.74 Å, and opposed in half of the Cr–Cr pairs at 4.54 Å and in all at 6.15 Å. The real crystal's pattern can be another.", "It isn't an altermagnet, since a translation takes one spin's atoms to the other's, which makes the two spins' bands the same at every k-point. Of the orders that were searched, the best altermagnet lies 8.1 meV per Cr higher. That compares the best order of each sort on the structure and k-points of the search's rougher runs, and so leaves out what each gains by relaxing."]}}